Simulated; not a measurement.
{"material": "amorphous SiO₂/largely crystalline HfO₂ with an oxide layer of 75% Al and 25% Eu", "family": "dipole layers between amorphous silica and largely crystalline hafnia", "design": {"dopant": "Eu", "codopant": "Al", "share": 75}, "added_cations_1e14_per_cm2": {"Al": 5.44, "Eu": 1.81}, "method": "Learned potentials made this structure. NEP89 quenched the two films, and PET-MAD relaxed them, and then, with every mass set to 25 u, melted the middle of the stack at 5000 K, held it at 3200 K for 4.5 ps, cooled it to 1400 K in 9 ps and then to 100 K, and relaxed it. r²SCAN in VASP at 420 eV (PAW, Γ point, dipole correction) then relaxed it for up to 12 steps, towards 0.12 eV/Å. Atoms tagged 0 stayed where the potentials put them, and those tagged 2 moved as one body. A threshold shift is the vacuum step of a blank, which is the same stack with a layer of HfO₂, less this stack's. The learned potential is poor for open 4f shells, so it melted Y in place of Eu, and only the DFT relaxation tells the two apart. There Eu is trivalent, with its 4f electrons held in the core, so their levels are left out of the gap. Our DFT code has no PAW file of Eu, Gd or Yb with 4f in the core, so VASP calculated these cells. The undoped ones are our DFT code's.", "check_against_measurements": "This method missed its check: for six elements, differences between mean shifts were 0.32 V off, where 0.25 was allowed and predicting no change gives 0.44. That supports a large change's direction, and not its size. The other quantities are unchecked. Measured with Al alone, in other stacks: +40 mV for each 10¹⁴/cm² (Suarez-Segovia et al., IEEE Electron Device Letters), and +0.12 V for 0.56 nm of its oxide (Zheng et al., IEEE Transactions on Electron Devices, 2022). No measured shift was compared for Eu.", "limits": "There is no silicon channel, gate metal or fixed charge, and the layer was put at the interface by hand. The potentials have no explicit long-range electrostatics. PET-MAD's energies favour large dipoles more than r²SCAN's do, so it probably exaggerates differences between layers. The slab's free faces can set its gap. The melt's height is fixed by an assumed volume for each oxide, which the added thickness mostly repeats.", "note": "This is one small glass. Its step scatters from glass to glass by 0.6 to 1.2 V, depending on the layer, so only the mean of many is a prediction. A state's shares are of its weight inside VASP's PAW spheres, and another division would give other shares.", "zero_of_the_shifts": "The blank only adds HfO₂ to HfO₂, which should shift nothing, yet its vacuum step lies 0.26 ± 0.05 V from that of the stack with no layer, for an unknown cause. So the zero of these shifts is unsure by about that much, and those from the blank were mostly more negative than the measured ones.", "threshold_shift_of_all_cells_V": {"mean": 0.061, "standard_error": 0.088, "cells": 125, "mean_from_the_stack_with_no_layer": 0.329}, "r2SCAN": {"vacuum_step_hafnia_less_silica_eV": -2.659, "slab_gap_eV": 3.46, "highest_filled_state_shares": {"O": 0.95, "Si": 0.0, "Hf": 0.04, "Al": 0.01, "Eu": 0.0}, "lowest_empty_state_shares": {"O": 0.14, "Si": 0.0, "Hf": 0.86, "Al": 0.0, "Eu": 0.0}, "threshold_shift_V": 1.015, "largest_force_left_eV_per_angstrom": 0.109, "dopants": {"Al": {"effective_coordination_number": 4.14, "oxygen_bond_angstrom": 1.789, "share_of_its_oxygens_on_Si": 0.0, "share_of_its_oxygens_on_Hf": 0.85}, "Eu": {"effective_coordination_number": 6.22, "oxygen_bond_angstrom": 2.362, "share_of_its_oxygens_on_Si": 0.0, "share_of_its_oxygens_on_Hf": 0.82}}, "Si_O_Si_bridges": 47, "oxygens_on_one_Si": 3, "O_O_bonds": 0}, "structure_from_the_learned_potentials": {"cell_angstrom": [10.5, 10.5, 29.0], "elements": "O Si Si O O Si Si O O Si O O Si O O O O O Si O O O O O O O O O Si O O Si O O O Si Si O O O Si O O O Si O O Si O O Si Si Si O Si O O O O Si O O Si Si Si O Si Si O O O O O O Hf O Hf Hf O O O O Hf Hf O Hf O O O O O O Hf Hf O O Hf Hf O O Hf O O Hf Hf O O O O Hf Hf O O Hf O O Hf O O O O O Hf O O Hf O Hf O Hf O O O O Hf O O O Hf O O O O Hf O O O Al O O Al O Eu O O Al Al O Eu Al O Al O O", "tags": "01110100000101101000111101010101000000001111011110100011100101011101100111221122212122111222121122112212222111121121112212121211122222121122112111111111111111111111", "positions_angstrom": [[0.079, 10.281, 7.756], [9.037, 1.932, 11.043], [7.105, 5.864, 10.758], [0.92, 3.546, 9.851], [1.404, 2.57, 7.552], [6.676, 3.148, 9.257], [5.028, 10.358, 7.12], [2.867, 2.865, 5.442], [10.083, 4.404, 7.776], [9.795, 4.608, 6.164], [2.537, 8.238, 8.524], [7.717, 2.327, 10.224], [1.362, 2.436, 5.93], [8.864, 8.536, 11.741], [4.162, 0.362, 10.865], [9.0, 10.304, 5.597], [7.262, 7.257, 9.942], [5.268, 10.115, 8.699], [1.043, 3.939, 8.352], [8.203, 4.44, 5.813], [8.623, 9.226, 9.262], [5.726, 6.079, 11.612], [2.91, 2.827, 10.949], [0.602, 8.761, 10.3], [4.459, 1.349, 6.816], [0.489, 9.741, 12.744], [0.972, 0.906, 5.54], [4.461, 8.19, 10.478], [0.024, 10.211, 6.118], [1.285, 4.612, 12.181], [4.045, 9.175, 6.587], [4.282, 2.004, 11.008], [6.815, 3.069, 7.596], [0.403, 8.743, 5.597], [2.076, 5.134, 7.957], [9.358, 0.05, 8.808], [3.682, 5.298, 8.179], [0.218, 3.483, 5.404], [10.279, 6.094, 5.714], [7.656, 1.917, 5.477], [4.368, 6.626, 10.936], [0.541, 7.124, 12.404], [8.389, 5.759, 11.692], [4.761, 2.163, 12.552], [0.621, 7.326, 6.337], [4.031, 5.578, 9.731], [2.18, 0.081, 16.832], [5.078, 9.679, 10.244], [6.57, 9.628, 10.917], [2.228, 7.192, 6.126], [10.482, 8.546, 11.804], [4.264, 2.882, 6.288], [7.805, 0.562, 6.342], [8.265, 0.832, 7.887], [0.069, 0.781, 13.039], [5.26, 2.571, 9.827], [6.902, 4.698, 9.656], [6.435, 10.212, 6.338], [4.238, 3.925, 7.545], [1.622, 6.138, 11.682], [4.31, 6.599, 7.425], [1.34, 6.359, 10.098], [3.308, 7.849, 7.135], [1.322, 3.115, 11.358], [1.154, 7.707, 9.193], [9.884, 1.013, 9.986], [7.058, 3.302, 6.025], [7.808, 8.656, 10.515], [3.149, 6.523, 12.006], [5.545, 3.432, 5.408], [0.199, 7.421, 7.922], [1.188, 1.78, 12.352], [7.689, 5.14, 18.794], [4.97, 5.579, 17.62], [4.185, 3.741, 22.071], [0.303, 3.744, 23.545], [5.556, 9.076, 19.447], [1.083, 1.582, 16.232], [5.6, 5.496, 21.588], [3.071, 5.491, 21.783], [2.745, 0.24, 23.593], [7.944, 3.718, 13.569], [6.849, 1.99, 23.171], [0.603, 5.586, 19.428], [8.322, 5.491, 21.783], [6.85, 8.989, 23.171], [7.902, 1.489, 16.664], [1.647, 10.398, 19.524], [6.459, 9.932, 17.269], [7.994, 7.239, 23.595], [5.554, 3.744, 23.543], [5.598, 1.994, 21.586], [8.815, 3.451, 17.659], [1.6, 8.988, 23.172], [2.38, 5.011, 18.974], [10.079, 5.726, 17.595], [1.599, 5.49, 23.173], [4.186, 7.241, 22.072], [7.7, 2.347, 19.004], [7.285, 7.027, 16.415], [1.599, 1.99, 23.171], [0.304, 0.244, 23.544], [2.32, 2.1, 18.442], [9.437, 3.741, 22.071], [9.436, 7.242, 22.071], [0.303, 7.245, 23.547], [0.349, 1.994, 21.587], [5.047, 1.881, 17.639], [9.634, 0.271, 19.989], [8.393, 6.959, 17.958], [5.857, 5.637, 19.451], [3.072, 8.99, 21.783], [1.444, 7.516, 18.903], [9.436, 4.707, 12.973], [7.995, 0.239, 23.594], [10.196, 3.678, 19.649], [8.301, 0.285, 18.235], [4.91, 3.773, 19.802], [2.744, 7.238, 23.596], [3.071, 1.992, 21.782], [10.127, 1.381, 17.829], [8.321, 8.991, 21.783], [4.251, 1.788, 14.38], [2.745, 3.74, 23.596], [9.648, 7.165, 19.977], [9.435, 0.242, 22.07], [4.318, 0.384, 19.885], [5.823, 1.937, 19.502], [6.897, 0.069, 19.716], [4.185, 0.241, 22.07], [5.553, 0.245, 23.544], [0.35, 5.495, 21.588], [8.322, 1.992, 21.781], [5.553, 7.244, 23.546], [0.217, 8.938, 19.482], [0.35, 8.994, 21.587], [2.79, 2.557, 15.486], [6.845, 7.556, 19.168], [6.85, 5.49, 23.172], [5.6, 8.994, 21.588], [4.443, 7.234, 19.904], [2.236, 5.505, 16.402], [7.995, 3.74, 23.595], [0.643, 1.769, 19.517], [0.225, 3.448, 16.622], [7.78, 4.208, 16.299], [4.61, 7.683, 15.982], [4.994, 9.283, 16.442], [10.272, 5.39, 14.595], [4.051, 9.251, 17.991], [6.188, 1.178, 16.408], [9.882, 3.226, 11.562], [3.441, 3.788, 17.452], [0.151, 1.032, 14.616], [5.887, 2.461, 15.15], [0.553, 5.119, 16.098], [5.728, 6.319, 16.033], [9.068, 1.019, 12.402], [3.166, 7.012, 17.717], [3.014, 0.285, 18.418], [4.941, 0.15, 15.334], [6.84, 3.956, 14.86], [9.26, 8.947, 18.017], [5.575, 5.118, 14.849]]}, "structure_after_r2SCAN": {"cell_angstrom": [10.5, 10.5, 29.0], "elements": "O Si Si O O Si Si O O Si O O Si O O O O O Si O O O O O O O O O Si O O Si O O O Si Si O O O Si O O O Si O O Si O O Si Si Si O Si O O O O Si O O Si Si Si O Si Si O O O O O O Hf O Hf Hf O O O O Hf Hf O Hf O O O O O O Hf Hf O O Hf Hf O O Hf O O Hf Hf O O O O Hf Hf O O Hf O O Hf O O O O O Hf O O Hf O Hf O Hf O O O O Hf O O O Hf O O O O Hf O O O Al O O Al O Eu O O Al Al O Eu Al O Al O O", "tags": "01110100000101101000111101010101000000001111011110100011100101011101100111221122212122111222121122112212222111121121112212121211122222121122112111111111111111111111", "positions_angstrom": [[0.079, 10.281, 7.756], [9.037, 1.93, 11.044], [7.102, 5.852, 10.786], [0.96, 3.536, 9.858], [1.404, 2.57, 7.552], [6.675, 3.144, 9.262], [5.028, 10.358, 7.12], [2.867, 2.865, 5.442], [10.083, 4.404, 7.776], [9.795, 4.608, 6.164], [2.537, 8.238, 8.524], [7.716, 2.314, 10.228], [1.362, 2.436, 5.93], [8.873, 8.561, 11.758], [4.161, 0.358, 10.874], [9.0, 10.304, 5.597], [7.3, 7.241, 9.977], [5.268, 10.115, 8.699], [1.043, 3.939, 8.352], [8.203, 4.44, 5.813], [8.621, 9.228, 9.27], [5.712, 6.072, 11.614], [2.924, 2.825, 11.036], [0.603, 8.766, 10.305], [4.459, 1.349, 6.816], [0.508, 9.772, 12.748], [0.972, 0.906, 5.54], [4.459, 8.189, 10.477], [0.024, 10.211, 6.118], [1.265, 4.629, 12.198], [4.045, 9.175, 6.587], [4.293, 1.992, 11.047], [6.815, 3.069, 7.596], [0.403, 8.743, 5.597], [2.076, 5.134, 7.957], [9.358, 0.05, 8.808], [3.682, 5.298, 8.179], [0.218, 3.483, 5.404], [10.279, 6.094, 5.714], [7.656, 1.917, 5.477], [4.358, 6.625, 10.934], [0.544, 7.152, 12.426], [8.354, 5.726, 11.769], [4.788, 2.104, 12.604], [0.621, 7.326, 6.337], [4.02, 5.577, 9.732], [2.077, 0.046, 16.932], [5.077, 9.677, 10.241], [6.566, 9.619, 10.925], [2.228, 7.192, 6.126], [10.49, 8.571, 11.814], [4.264, 2.882, 6.288], [7.805, 0.562, 6.342], [8.265, 0.832, 7.887], [0.057, 0.797, 13.078], [5.263, 2.576, 9.869], [6.913, 4.689, 9.678], [6.435, 10.212, 6.338], [4.238, 3.925, 7.545], [1.609, 6.154, 11.695], [4.31, 6.599, 7.425], [1.326, 6.363, 10.109], [3.308, 7.849, 7.135], [1.324, 3.13, 11.383], [1.152, 7.71, 9.194], [9.886, 1.002, 10.0], [7.058, 3.302, 6.025], [7.815, 8.658, 10.528], [3.14, 6.529, 12.009], [5.545, 3.432, 5.408], [0.199, 7.421, 7.922], [1.167, 1.83, 12.432], [7.658, 5.143, 18.886], [4.98, 5.586, 17.677], [4.167, 3.733, 22.139], [0.285, 3.735, 23.613], [5.52, 9.068, 19.518], [1.025, 1.55, 16.288], [5.582, 5.488, 21.656], [3.052, 5.482, 21.851], [2.726, 0.231, 23.662], [7.968, 3.67, 13.645], [6.83, 1.982, 23.239], [0.55, 5.583, 19.503], [8.304, 5.483, 21.851], [6.831, 8.981, 23.239], [7.867, 1.475, 16.736], [1.588, 10.388, 19.613], [6.435, 9.929, 17.358], [7.976, 7.231, 23.663], [5.536, 3.736, 23.611], [5.579, 1.985, 21.654], [8.769, 3.452, 17.751], [1.582, 8.98, 23.241], [2.316, 5.013, 19.05], [10.033, 5.702, 17.674], [1.581, 5.481, 23.242], [4.168, 7.233, 22.14], [7.65, 2.328, 19.066], [7.294, 7.034, 16.511], [1.581, 1.982, 23.239], [0.285, 0.235, 23.612], [2.266, 2.067, 18.533], [9.418, 3.732, 22.139], [9.417, 7.234, 22.139], [0.284, 7.237, 23.615], [0.33, 1.986, 21.656], [5.025, 1.837, 17.74], [9.586, 0.264, 20.069], [8.366, 6.964, 18.056], [5.824, 5.639, 19.518], [3.054, 8.982, 21.851], [1.36, 7.505, 18.984], [9.426, 4.679, 13.007], [7.976, 0.231, 23.662], [10.144, 3.669, 19.731], [8.252, 0.277, 18.305], [4.89, 3.767, 19.87], [2.726, 7.229, 23.664], [3.053, 1.984, 21.85], [10.081, 1.36, 17.905], [8.303, 8.983, 21.851], [4.237, 1.774, 14.422], [2.727, 3.732, 23.665], [9.601, 7.16, 20.065], [9.417, 0.233, 22.138], [4.276, 0.366, 19.976], [5.789, 1.919, 19.588], [6.85, 0.059, 19.792], [4.166, 0.233, 22.138], [5.534, 0.237, 23.612], [0.332, 5.487, 21.657], [8.303, 1.984, 21.849], [5.534, 7.236, 23.615], [0.168, 8.937, 19.569], [0.331, 8.986, 21.655], [2.748, 2.465, 15.539], [6.806, 7.55, 19.242], [6.832, 5.481, 23.241], [5.582, 8.986, 21.656], [4.422, 7.234, 19.986], [2.174, 5.461, 16.441], [7.977, 3.731, 23.664], [0.584, 1.753, 19.583], [0.174, 3.42, 16.699], [7.738, 4.182, 16.388], [4.632, 7.693, 16.052], [4.99, 9.295, 16.509], [10.23, 5.364, 14.644], [4.028, 9.28, 18.057], [6.153, 1.194, 16.474], [9.871, 3.239, 11.558], [3.425, 3.757, 17.504], [0.112, 1.0, 14.671], [5.809, 2.509, 15.253], [0.487, 5.085, 16.154], [5.751, 6.331, 16.09], [9.067, 1.032, 12.419], [3.106, 7.016, 17.749], [2.954, 0.267, 18.502], [4.916, 0.168, 15.411], [6.844, 3.954, 14.914], [9.216, 8.941, 18.119], [5.626, 5.16, 14.878]]}, "run_times": ["melt and quench of 2 cells with the learned potential PET-MAD, 64 runs (164 atoms): 3,118 to 6,490 s each on 4 vCPUs (AMD EPYC).", "r²SCAN relaxation in VASP, 128 runs (164 atoms): 824 to 10,440 s each on 16 vCPUs (AMD EPYC, Intel Xeon).", "HSE06 single point in VASP, 4 runs (164 atoms): 1,146 to 2,116 s each on 16 vCPUs (AMD EPYC)."]}